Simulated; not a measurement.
{"series": "Core levels after a step on hydroxylated monoclinic ZrO₂(-111), with 4.5 bridging OH per nm²: first a precursor of Zr binds at O–H and loses NMe₂ as HNMe₂; and in this step one grafted NMe₂ takes a hydrogen from another and leaves as HNMe₂", "what_changes": "the rest of the precursor", "about": "These values are gathered from the members' own records, and the series may have further members that aren't given here. A pair of members is compared in the methods that have both. The methods disagree on it if two put it in opposite orders, each by more than any stated margin, and it's otherwise too close to tell if one is within that margin. Signs are counted likewise. A percentage is null where the mean size is within the margin. Agreement between methods doesn't show that they're right.", "quantities": [{"quantity": "Zr 3d5/2 binding energy from the clean face's vacuum level, in eV", "methods_and_checks": ["Plane-wave PAW DFT in VASP 6.6.1, as the difference of total energies with and without a core hole, corrected on a surface for the hole's periodic images. Each functional takes the same structure, which r²SCAN+rVV10 in our DFT code relaxed, mostly from a learned potential's proposal. Each element's binding energies are tied to one measured line, so the functionals' agreement on their size shows little, and it's their changes between members that test them. The runs have a frozen core, and on our test molecules r²SCAN's 2p shifts of Al, Si, P and S were on average 6 to 7% larger than all-electron PySCF's, by up to 0.6 eV, and some metals' were off by as large a share or more. A small shift whose initial- and final-state parts nearly cancel can be off by a larger one. A member with unlike atoms of an element gives the sort that its note names. Unless the quantity names an element, that atom can be of another element from one member to the next, as the one that binds comes first. Outside metals each face has its own zero, its vacuum level, so a change of binding energy between faces includes that of their potentials, and spectra wouldn't show it as it stands. Members can differ in their site and coverage, and their own records have the known errors."], "members": [{"member": "Zr(NMe₂)₄", "note": "3d5/2 of Zr in C4H11N2Zr, bonded to 2 N and C, and to 2 O of the surface; its sort is unchecked against measurements", "r²SCAN": 185.01, "HSE06": 184.97, "PBEsol": 184.77}, {"member": "ZrCp(NMe₂)₃", "note": "3d5/2 of Zr in C7H10NZr, bonded to N and 6 C, and to 2 O of the surface; its sort is unchecked against measurements", "r²SCAN": 184.91, "HSE06": 184.76, "PBEsol": 184.72}], "agreement": {"margin": 0.1, "all methods": {"on_each_member's_sign": {"agree": 2, "disagree": 0}, "on_each_pair's_order": {"agree": 0, "disagree": 0, "too_close_to_tell": 1}}, "HSE06 against r²SCAN": {"on_each_member's_sign": {"agree": 2, "disagree": 0}, "on_each_pair's_order": {"agree": 0, "disagree": 0, "too_close_to_tell": 1}, "mean_difference": -0.095, "mean_absolute_difference_as_percent_of_the_mean_size": 0.1, "mean_absolute_difference_in_changes_between_members_as_percent_of_their_mean_size": null}, "PBEsol against r²SCAN": {"on_each_member's_sign": {"agree": 2, "disagree": 0}, "on_each_pair's_order": {"agree": 0, "disagree": 0, "too_close_to_tell": 1}, "mean_difference": -0.215, "mean_absolute_difference_as_percent_of_the_mean_size": 0.1, "mean_absolute_difference_in_changes_between_members_as_percent_of_their_mean_size": null}}}, {"quantity": "N 1s binding energy from the clean face's vacuum level, in eV", "methods_and_checks": ["Plane-wave PAW DFT in VASP 6.6.1, as the difference of total energies with and without a core hole, corrected on a surface for the hole's periodic images. Each functional takes the same structure, which r²SCAN+rVV10 in our DFT code relaxed, mostly from a learned potential's proposal. Each element's binding energies are tied to one measured line, so the functionals' agreement on their size shows little, and it's their changes between members that test them. The runs have a frozen core, and on our test molecules r²SCAN's 2p shifts of Al, Si, P and S were on average 6 to 7% larger than all-electron PySCF's, by up to 0.6 eV, and some metals' were off by as large a share or more. A small shift whose initial- and final-state parts nearly cancel can be off by a larger one. A member with unlike atoms of an element gives the sort that its note names. Unless the quantity names an element, that atom can be of another element from one member to the next, as the one that binds comes first. Outside metals each face has its own zero, its vacuum level, so a change of binding energy between faces includes that of their potentials, and spectra wouldn't show it as it stands. Members can differ in their site and coverage, and their own records have the known errors."], "members": [{"member": "Zr(NMe₂)₄", "note": "1s of N in C4H11N2Zr, bonded to 2 C and Zr, and to Zr of the surface; its sort is unchecked against measurements", "r²SCAN": 402.61, "HSE06": 402.69, "PBEsol": 402.78}, {"member": "ZrCp(NMe₂)₃", "note": "1s of N in C7H10NZr, bonded to 2 C and Zr, and to Zr of the surface; its sort is unchecked against measurements", "r²SCAN": 402.23, "HSE06": 402.3, "PBEsol": 402.46}], "agreement": {"margin": 0.1, "all methods": {"on_each_member's_sign": {"agree": 2, "disagree": 0}, "on_each_pair's_order": {"agree": 1, "disagree": 0}}, "HSE06 against r²SCAN": {"on_each_member's_sign": {"agree": 2, "disagree": 0}, "on_each_pair's_order": {"agree": 1, "disagree": 0}, "mean_difference": 0.075, "mean_absolute_difference_as_percent_of_the_mean_size": 0.0, "mean_absolute_difference_in_changes_between_members_as_percent_of_their_mean_size": 2.6}, "PBEsol against r²SCAN": {"on_each_member's_sign": {"agree": 2, "disagree": 0}, "on_each_pair's_order": {"agree": 1, "disagree": 0}, "mean_difference": 0.2, "mean_absolute_difference_as_percent_of_the_mean_size": 0.0, "mean_absolute_difference_in_changes_between_members_as_percent_of_their_mean_size": 15.8}}}, {"quantity": "C 1s binding energy from the clean face's vacuum level, in eV", "methods_and_checks": ["Plane-wave PAW DFT in VASP 6.6.1, as the difference of total energies with and without a core hole, corrected on a surface for the hole's periodic images. Each functional takes the same structure, which r²SCAN+rVV10 in our DFT code relaxed, mostly from a learned potential's proposal. Each element's binding energies are tied to one measured line, so the functionals' agreement on their size shows little, and it's their changes between members that test them. The runs have a frozen core, and on our test molecules r²SCAN's 2p shifts of Al, Si, P and S were on average 6 to 7% larger than all-electron PySCF's, by up to 0.6 eV, and some metals' were off by as large a share or more. A small shift whose initial- and final-state parts nearly cancel can be off by a larger one. A member with unlike atoms of an element gives the sort that its note names. Unless the quantity names an element, that atom can be of another element from one member to the next, as the one that binds comes first. Outside metals each face has its own zero, its vacuum level, so a change of binding energy between faces includes that of their potentials, and spectra wouldn't show it as it stands. Members can differ in their site and coverage, and their own records have the known errors."], "members": [{"member": "Zr(NMe₂)₄", "note": "1s of C in C4H11N2Zr, bonded to 2 H, N and Zr, and to Zr of the surface; its sort is unchecked against measurements", "r²SCAN": 288.51, "HSE06": 288.6, "PBEsol": 288.65}, {"member": "ZrCp(NMe₂)₃", "note": "1s of C in C7H10NZr, bonded to 2 H, N and Zr; its sort is unchecked against measurements", "r²SCAN": 288.02, "HSE06": 288.06, "PBEsol": 288.15}], "agreement": {"margin": 0.1, "all methods": {"on_each_member's_sign": {"agree": 2, "disagree": 0}, "on_each_pair's_order": {"agree": 1, "disagree": 0}}, "HSE06 against r²SCAN": {"on_each_member's_sign": {"agree": 2, "disagree": 0}, "on_each_pair's_order": {"agree": 1, "disagree": 0}, "mean_difference": 0.065, "mean_absolute_difference_as_percent_of_the_mean_size": 0.0, "mean_absolute_difference_in_changes_between_members_as_percent_of_their_mean_size": 10.2}, "PBEsol against r²SCAN": {"on_each_member's_sign": {"agree": 2, "disagree": 0}, "on_each_pair's_order": {"agree": 1, "disagree": 0}, "mean_difference": 0.135, "mean_absolute_difference_as_percent_of_the_mean_size": 0.0, "mean_absolute_difference_in_changes_between_members_as_percent_of_their_mean_size": 2.0}}}, {"quantity": "shift from the substrate's own line, of a surface atom that the species has changed, in eV", "methods_and_checks": ["Plane-wave PAW DFT in VASP 6.6.1, as the difference of total energies with and without a core hole, corrected on a surface for the hole's periodic images. Each functional takes the same structure, which r²SCAN+rVV10 in our DFT code relaxed, mostly from a learned potential's proposal. Each element's binding energies are tied to one measured line, so the functionals' agreement on their size shows little, and it's their changes between members that test them. The runs have a frozen core, and on our test molecules r²SCAN's 2p shifts of Al, Si, P and S were on average 6 to 7% larger than all-electron PySCF's, by up to 0.6 eV, and some metals' were off by as large a share or more. A small shift whose initial- and final-state parts nearly cancel can be off by a larger one. A member with unlike atoms of an element gives the sort that its note names. Unless the quantity names an element, that atom can be of another element from one member to the next, as the one that binds comes first. Outside metals each face has its own zero, its vacuum level, so a change of binding energy between faces includes that of their potentials, and spectra wouldn't show it as it stands. Members can differ in their site and coverage, and their own records have the known errors."], "members": [{"member": "Zr(NMe₂)₄", "note": "3d5/2 of surface Zr bonded to 6 O, and to C of the species; its sort is unchecked against measurements", "r²SCAN": -0.01, "HSE06": 0.03}, {"member": "ZrCp(NMe₂)₃", "note": "3d5/2 of surface Zr bonded to 6 O, and to N of the species; its own record has a doubt; its sort is unchecked against measurements. Its energy was slow to settle, probably as electrons drifted into a level that the hole pulls down, so every functional's value may include some or all of that transfer.", "HSE06": 0.06, "PBEsol": 0.01}]}]}